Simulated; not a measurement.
{"formula": "Li4WO5", "space_group": "P-1", "property": "elastic stiffness", "method": {"name": "r²SCAN, from the stresses under strains of about 1% with the atoms relaxed, at 0 K", "program": "dft", "known_error": "In our tests of r²SCAN on semiconductors and insulators without moments, the bulk modulus was typically 6% from the measured one (167 crystals), and the shear modulus 4%, mostly too high (57)."}, "notes": ["The constants are the independent ones, in Voigt's notation, with x along a and y in the plane of a and b.", "The first three moduli are a polycrystal's, as Hill's means of Reuss's and Voigt's bounds, and they give the sound speeds and the Debye temperature. The hydrostatic bulk modulus is a single crystal's, in the limit of zero pressure. The minimum conductivity is Cahill's estimate of what vibrations alone would carry in the same solid fully disordered, at high temperature, and isn't the crystal's.", "An elastically stable crystal can still have unstable vibrations.", "The values leave out spin–orbit coupling.", "The remaining notes are on the crystal's structure and ground state.", "In a wide-gap oxide of Ti, V, Nb, Ta, Mo or W, the gap in r²SCAN is typically 0 to 15% below the measured edge of absorption, by our tests."], "caution": "Some of these results are doubtful; see the notes after them.", "structure": {"cell": {"a": 5.059, "b": 5.094, "c": 7.703, "alpha": 108.5, "beta": 101.8, "gamma": 101.29}, "sites": [["Li", "1a", 0, 0, 0], ["Li", "1f", 0.5, 0, 0.5], ["Li", "2i", 0.0703, 0.1929, 0.6977], ["Li", "2i", 0.1945, 0.3846, 0.3893], ["Li", "2i", 0.2788, 0.5965, 0.0982], ["W", "2i", 0.3917, 0.7795, 0.7821], ["O", "2i", 0.0737, 0.6094, 0.8451], ["O", "2i", 0.1663, 0.8118, 0.5722], ["O", "2i", 0.2779, 0.0107, 0.249], ["O", "2i", 0.3684, 0.1752, 0.9583], ["O", "2i", 0.4494, 0.4313, 0.664]], "relaxed_in": "r²SCAN", "starting_structure": "a calculated one from the Open Quantum Materials Database"}, "values": {"bulk_modulus_GPa": 94.0, "shear_modulus_GPa": 61.6, "young_modulus_GPa": 152, "poisson_ratio": 0.23, "elastically_stable": true, "elastic_constants_GPa": {"C11": 225, "C12": 29.3, "C13": 42.5, "C22": 195, "C23": 42.4, "C33": 212, "C44": 60.5, "C55": 67.4, "C66": 55.8, "C14": 1.7, "C15": 5.1, "C16": -3.5, "C24": -26.0, "C25": 14.0, "C26": 18.4, "C34": 17.4, "C35": -21.4, "C36": 14.5, "C45": 25.4, "C46": 10.9, "C56": 1.5}, "density_g_per_cm3": 5.48, "hydrostatic_bulk_modulus_GPa": 92.4, "bulk_modulus_bounds_GPa": [92.4, 95.6], "shear_modulus_bounds_GPa": [51.8, 71.3], "universal_anisotropy_index": 1.9, "bulk_over_shear_modulus": 1.53, "young_moduli_along_x_y_z_GPa": [212, 143, 165], "linear_compressibilities_along_x_y_z_per_TPa": [3.25, 4.46, 3.12], "longitudinal_sound_speed_km_per_s": 5.67, "transverse_sound_speed_km_per_s": 3.35, "mean_sound_speed_km_per_s": 3.71, "debye_temperature_K": 535, "minimum_lattice_thermal_conductivity_W_per_m_K": 1.6}, "ground_state": {"method": "r²SCAN", "program": "dft", "energy_above_hull_meV_per_atom": 0, "magnetic_order": "none"}, "notes_on_the_results": {"notes": ["The crystal is so anisotropic that its polycrystal's shear modulus, and what follows from that, is only a rough guide.", "The remaining notes are on the crystal's structure and ground state.", "Learned potentials relaxed some other structures of this formula and put them higher, and DFT didn't calculate them, so one may still be lower."]}, "run_times": {"this_property": ["r²SCAN relaxation in a fixed cell for the elastic constants, 13 runs (20 atoms, 120 k-points): from 12 s (3 steps) to 30 s (6 steps) on 16 vCPUs (AMD EPYC), summing to 4.5 min."]}}